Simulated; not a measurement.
{"material": "amorphous Ga₃₀As₂₁Se₄₉", "family": "selector and phase-change alloys", "design": {"base": "Se", "second": "As", "second_percent": 21, "third": "Ga", "third_percent": 30, "fourth": null, "fourth_percent": 0}, "nominal_atomic_percent": {"As": 21.0, "Ga": 30.0, "Se": 49.0}, "method": "One cell of this glass, which learned potentials quenched from the melt and DFT then relaxed. One cell's values scatter about the glass's. The melts were cooled under a load, which was chosen to bring six trial glasses near their measured densities. So fast a quench leaves more disorder than a real glass has, and the composition may really crystallise or unmix. VASP then calculated the cells in r²SCAN+rVV10 at one k-point, without spin. A learned potential proposes how the ions follow a strain or a field, and directions in which it slides are pinned. That can leave one cell's modulus a fifth too high. The moduli are Voigt's averages, an upper bound. Neighbours are counted within 0.4 Å of the sum of their covalent radii but not across four-membered rings, and their means are over the atoms. The mean bond length averages each kind of bond's median. The formation energy is from the elements' crystals and molecules, with no correction. The electrons' responses are plain r²SCAN's. The spectrum is of independent electrons on a finer mesh, with the empty bands raised by HSE06's shift. Tauc's line is fitted where α is 100,000 to 400,000 per cm. The index is at 1550 nm, from that spectrum alone. The index leaves out the defects' absorption, below the Tauc gap or under 0.25 eV in r²SCAN. A nearly gapless cell's index can be a fifth from the others'.", "check_against_measurements": {"summary": "Against measurements on chalcogenide films and glasses, this method's mean error, and its root-mean-square error in a change, were: density 3% low and 4% (32 cases, and 1 with no value); Young's modulus 14% low and 20% (32 cases); index 7% high and 11% (18 cases); dielectric constant κ 4% high and 24% (8 cases, and 2 with no value); Tauc gap 22% low and 29% (27 cases). Over amorphous materials of all sorts, they were 1% high and 2% for 50 bond lengths, and 1% high and 13% for 53 coordination numbers. Between like materials the Tauc gap did no better than predicting no change. There were too few cases to judge dielectric constant κ. No formation energy or thermal conductivity was compared.", "properties": {"density": {"bar": "met", "least_change_taken_as_resolved": "10%"}, "Young's modulus": {"bar": "missed, with an error in a change of 20%, against a bar of 13% and 44% for predicting no change", "least_change_taken_as_resolved": "22%"}, "refractive index": {"bar": "missed, with an error in a change of 11%, against a bar of 3.5% and 22% for predicting no change", "least_change_taken_as_resolved": "13%"}, "mean bond length": {"bar": "missed, with an error in a change of 2.7% among films, against a bar of 2% and 22% for predicting no change", "least_change_taken_as_resolved": "4%"}, "mean coordination number": {"bar": "missed, with an error in a change of 13% (15% among films), against a bar of 10% and 69% for predicting no change", "least_change_taken_as_resolved": "17%"}}, "failed": {"Tauc gap, between like materials": "an error in a change of 29%, against a bar of 9% and 24% for predicting no change"}}, "atoms_in_the_cell": {"As": 21, "Ga": 29, "Se": 48}, "density_g_per_cm3": 4.719, "youngs_modulus_gpa": 35.17, "mean_coordination": 3.122, "mean_bond_length_angstrom": 2.455, "formation_energy_ev_per_atom": -0.409, "static_dielectric_constant": 11.064, "refractive_index": 2.803, "tauc_gap_ev": 1.527, "bulk_modulus_gpa": 22.498, "shear_modulus_gpa": 14.188, "electronic_dielectric_constant": 7.887, "hse06_gap_between_levels_at_gamma_ev": 0.861, "failures": [], "structure_from_the_learned_potential": {"cubic_cell_side_angstrom": 13.803, "positions_angstrom": {"As": [[5.802, 12.243, 0.23], [3.636, 11.381, 11.238], [7.267, 1.03, 1.926], [5.275, 7.62, 0.257], [6.128, 11.628, 11.719], [1.601, 2.538, 13.162], [1.756, 13.344, 0.745], [8.104, 12.707, 0.991], [2.598, 0.384, 12.415], [6.811, 1.837, 6.034], [3.438, 0.842, 1.984], [7.857, 6.786, 11.059], [5.319, 0.866, 0.367], [6.086, 13.771, 10.451], [4.12, 2.815, 10.717], [4.087, 2.929, 8.226], [1.87, 3.748, 11.034], [9.307, 13.556, 12.76], [3.828, 9.791, 9.393], [6.795, 8.642, 12.471], [2.82, 9.765, 12.815]], "Ga": [[3.46, 10.262, 5.041], [11.885, 9.823, 9.69], [5.167, 4.938, 11.213], [0.68, 6.141, 2.778], [9.215, 3.732, 2.579], [7.107, 10.723, 4.518], [7.526, 7.245, 3.982], [11.703, 6.303, 8.422], [1.287, 4.275, 6.687], [11.796, 1.29, 4.025], [0.711, 1.961, 9.82], [5.642, 4.085, 3.887], [12.379, 10.238, 0.82], [12.474, 3.764, 0.627], [6.551, 5.581, 0.75], [0.085, 9.086, 4.361], [12.303, 2.585, 7.446], [5.947, 10.489, 8.369], [2.537, 11.057, 1.023], [11.448, 4.345, 10.656], [3.193, 6.749, 4.333], [0.456, 10.003, 12.136], [9.421, 8.9, 6.771], [10.856, 11.37, 3.828], [4.981, 8.201, 10.861], [12.052, 7.117, 12.142], [4.223, 12.884, 3.502], [0.537, 12.497, 4.248], [9.021, 11.536, 9.447]], "Se": [[0.629, 5.029, 0.712], [3.111, 5.142, 7.974], [3.773, 6.558, 12.391], [2.692, 12.498, 5.484], [7.273, 9.2, 2.722], [11.701, 8.535, 7.544], [12.026, 2.138, 9.862], [12.699, 4.88, 6.67], [13.264, 6.005, 10.3], [11.59, 3.616, 2.962], [13.11, 1.797, 13.243], [10.643, 13.463, 2.731], [12.895, 11.798, 12.952], [7.105, 12.751, 8.439], [7.867, 1.174, 11.392], [5.582, 9.631, 6.099], [0.899, 1.904, 7.328], [13.511, 8.194, 13.728], [12.776, 11.07, 5.442], [8.091, 9.32, 8.859], [2.608, 7.479, 2.2], [9.773, 5.1, 9.105], [8.686, 2.477, 0.644], [6.047, 6.398, 9.41], [12.638, 7.194, 3.821], [1.227, 13.53, 10.572], [10.862, 5.039, 12.948], [1.971, 4.615, 4.366], [0.411, 9.546, 9.84], [8.969, 6.837, 5.792], [0.359, 0.984, 3.824], [7.951, 3.667, 4.71], [4.658, 2.22, 5.047], [8.822, 11.416, 11.875], [10.518, 8.714, 11.351], [7.324, 4.743, 12.342], [6.484, 3.188, 8.066], [4.188, 10.545, 2.72], [9.21, 11.083, 5.703], [5.446, 6.223, 5.04], [2.023, 8.497, 5.802], [5.017, 3.996, 1.621], [11.22, 12.008, 8.959], [6.471, 12.994, 4.29], [10.519, 9.749, 2.133], [8.563, 6.037, 2.046], [0.56, 10.659, 2.495], [10.754, 1.373, 6.174]]}}, "structure_relaxed_by_dft": {"cubic_cell_side_angstrom": 13.749, "positions_angstrom": {"As": [[5.891, 12.146, 0.53], [3.75, 11.216, 11.52], [7.311, 1.086, 1.928], [5.251, 7.791, 0.122], [6.218, 11.36, 12.01], [1.492, 2.677, 13.54], [1.924, 13.336, 0.416], [8.221, 12.676, 1.134], [2.888, 13.603, 11.916], [6.758, 1.877, 5.962], [3.461, 0.864, 1.888], [8.085, 6.75, 10.547], [5.399, 0.82, 0.346], [6.065, 13.531, 10.485], [4.186, 2.789, 10.723], [3.992, 2.978, 8.246], [1.88, 3.616, 11.199], [9.283, 13.539, 12.774], [3.783, 9.995, 9.366], [6.737, 8.815, 12.174], [2.678, 9.604, 12.925]], "Ga": [[3.375, 10.236, 5.089], [11.862, 9.743, 9.62], [5.242, 4.954, 11.052], [0.805, 5.989, 2.735], [9.179, 3.8, 2.529], [7.03, 10.715, 4.506], [7.449, 7.252, 3.944], [11.641, 6.299, 8.42], [1.186, 4.273, 6.737], [11.807, 1.313, 4.009], [0.689, 1.88, 9.933], [5.634, 4.113, 3.754], [12.234, 10.171, 0.848], [12.261, 3.735, 0.645], [6.62, 5.768, 0.599], [0.062, 9.023, 4.266], [12.218, 2.5, 7.469], [5.953, 10.543, 8.315], [2.427, 11.026, 1.075], [11.4, 4.296, 10.726], [3.17, 6.722, 4.335], [0.398, 9.943, 12.12], [9.369, 8.908, 6.691], [10.813, 11.345, 3.84], [4.956, 8.158, 10.575], [12.019, 7.09, 12.139], [4.15, 12.901, 3.512], [0.516, 12.486, 4.306], [9.046, 11.489, 9.481]], "Se": [[0.603, 4.944, 0.47], [2.956, 5.204, 8.048], [3.812, 6.587, 12.212], [2.658, 12.485, 5.553], [7.127, 9.196, 2.697], [11.648, 8.485, 7.468], [11.89, 2.094, 9.904], [12.51, 4.817, 6.676], [13.192, 5.924, 10.294], [11.555, 3.672, 2.995], [13.001, 1.744, 13.373], [10.743, 13.414, 2.675], [12.676, 11.674, 12.862], [7.142, 12.743, 8.43], [7.815, 1.1, 11.302], [5.527, 9.594, 6.121], [0.872, 1.906, 7.411], [13.408, 8.116, 0.022], [12.719, 10.987, 5.454], [8.066, 9.308, 8.816], [2.663, 7.374, 2.143], [9.62, 5.088, 9.148], [8.685, 2.566, 0.586], [6.006, 6.402, 9.138], [12.64, 7.083, 3.626], [1.026, 13.299, 10.451], [10.739, 5.071, 12.95], [1.969, 4.537, 4.398], [0.42, 9.363, 9.849], [8.903, 6.841, 5.751], [0.427, 1.023, 3.811], [7.929, 3.704, 4.643], [4.607, 2.286, 4.963], [8.914, 11.357, 11.923], [10.439, 8.576, 11.249], [7.442, 4.868, 12.113], [6.392, 3.167, 8.033], [4.073, 10.542, 2.779], [9.136, 11.098, 5.693], [5.409, 6.195, 5.019], [1.947, 8.418, 5.774], [5.155, 4.054, 1.43], [11.241, 11.948, 8.939], [6.425, 12.991, 4.264], [10.426, 9.676, 2.208], [8.582, 6.131, 2.018], [0.469, 10.712, 2.483], [10.714, 1.302, 6.141]]}}, "run_times": ["melt and quench on a learned NEP in LAMMPS, and an anneal on PET-MAD-S 1.6, 6 runs (98 to 102 atoms): 813 to 1,513 s each on 4 vCPUs (AMD EPYC, Intel Xeon).", "r²SCAN+rVV10 relaxation in VASP, 6 runs (98 to 102 atoms): 368 to 935 s each on 16 vCPUs (AMD EPYC, Intel Xeon).", "r²SCAN response to a field in VASP, 4 runs (98 to 102 atoms): 1,291 to 2,281 s each on 16 vCPUs (AMD EPYC, Intel Xeon).", "r²SCAN+rVV10 force constants in VASP, 4 runs (98 to 102 atoms): 375 to 735 s each on 16 vCPUs (AMD EPYC, Intel Xeon).", "r²SCAN+rVV10 elastic constants in VASP, 6 runs (98 to 102 atoms): 665 to 1,028 s each on 16 vCPUs (AMD EPYC, Intel Xeon).", "HSE06 levels in VASP, 4 runs (98 to 102 atoms): 132 to 226 s each on 16 vCPUs (AMD EPYC, Intel Xeon).", "r²SCAN optical spectrum in VASP, 4 runs (98 to 102 atoms): 337 to 435 s each on 16 vCPUs (AMD EPYC, Intel Xeon)."]}